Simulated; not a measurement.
{"formula": "HfS3", "space_group": "Cmcm", "property": "surface energy and band edges", "of": {"face": "(1 3 0)", "termination": "S, with S (out of HfS) at 1.59 Å, Hf (out of HfS) at 1.80 Å, S at 2.99 Å and S at 3.90 Å beneath it as cut"}, "method": {"name": "r²SCAN+rVV10 on a slab, with HSE06 for the band edges that are marked so", "program": "dft", "known_error": "In our tests on ten faces, ionisation energies were on average 0.4 eV off in HSE06 and 0.8 in r²SCAN, and up to 1.1 and 1.7 too low (MgO), and seven faces' affinities 0.3 and 0.4 eV off on average, and up to 0.9 and 1.2; the surface energy is untested."}, "notes": ["Layers, chains or molecules can stay where the learned potential left them, with forces under the limit, so the outer atoms' moves are unsure.", "The cut isn't flat, but goes round some atoms.", "The cut breaks 4.7 Hf–S (2.71 Å) bonds per nm², for the two new faces together.", "The slab is bare and stoichiometric. A learned potential (PET-OMat) chose its cut and starting positions, from which r²SCAN+rVV10 relaxed it, with its middle held. A reconstruction may have been missed.", "The values leave out spin–orbit coupling.", "The remaining notes are on the crystal's structure and ground state.", "The gap in r²SCAN+rVV10 is typically 20 to 30% too narrow, by our tests."], "caution": "The crystal's structure or ground state is in some doubt; see the notes after the results.", "structure": {"cell": {"a": 5.1, "b": 18.193, "c": 3.596}, "sites": [["Hf", "4c", 0, 0.1742, 0.25], ["S", "4c", 0, 0.7239, 0.25], ["S", "8g", 0.2042, 0.9111, 0.25]], "relaxed_in": "r²SCAN+rVV10", "starting_structure": "a calculated one from the Alexandria database", "slab": {"atoms": 40, "thickness_A": 19.5, "surface_cell": {"a": 3.6, "b": 11.89, "gamma": 90.0}}}, "values": {"surface_energy_J_per_m2": 0.41, "ionisation_energy_eV": 5.83, "electron_affinity_eV": 4.6, "ionisation_energy_hse06_eV": 6.17, "electron_affinity_hse06_eV": 4.39, "gap_at_face_eV": 1.23, "tensile_surface_stress_averaged_over_directions_N_per_m": 0.3, "outer_atoms_move_out_from_slab_middle_A": {"S": -0.11}}, "ground_state": {"method": "r²SCAN+rVV10", "program": "dft", "energy_above_hull_meV_per_atom": 8, "magnetic_order": "none"}, "notes_on_the_results": {"notes": ["Another cut of this face gives 0.37 J/m².", "The remaining notes are on the crystal's structure and ground state.", "The crystal lies 8 meV per atom above another structure of this formula, one from the Materials Project in space group P2_1/m."]}, "run_times": {"this_property": ["The learned potential PET-OMat, first guess at the structure, which DFT may not use (8 atoms): 12 s on 4 vCPUs (AMD EPYC).", "The learned potential PET-OMat, screening and relaxations of candidate slabs, 3 runs (at most 128 atoms): from 42 s to 2.8 min (both of those: 1 face) on 16 vCPUs, summing to 5.8 min.", "r²SCAN+rVV10 relaxation in a fixed cell, 8 runs (cell with vacuum): from 6 s (16 atoms, 20 k-points, 4 steps) to 58 s (40 atoms, 5 k-points, 6 steps) on 16 vCPUs, summing to 3.7 min.", "r²SCAN+rVV10 single point, 8 runs: from 5 s (8 atoms, 66 k-points) to 44 s (24 atoms, 8 k-points, cell with vacuum) on 4 vCPUs (Intel Xeon), summing to 2.6 min.", "r²SCAN+rVV10 single point, 7 runs (cell with vacuum): from 8 s (40 atoms, 4 k-points) to 38 s (64 atoms, 6 k-points) on 16 vCPUs, summing to 2.4 min.", "r²SCAN+rVV10 single point with band energies, 4 runs (cell with vacuum): from 10 s (24 atoms, 24 k-points, bands at 37 k-points) to 1.9 min (64 atoms, 6 k-points, bands at 16 k-points) on 16 vCPUs, summing to 3.6 min.", "r²SCAN+rVV10 single point with band energies, 2 runs (8 atoms, bands at 1 k-point): 8 s (48 k-points) and 9 s (96 k-points) on 4 vCPUs (Intel Xeon).", "HSE06 single point with band energies (8 atoms, 96 k-points, bands at 1 k-point): 26 s on 16 vCPUs (AMD EPYC).", "HSE06 single point, 4 runs (cell with vacuum): from 16 s (16 atoms, 12 k-points) to 3.1 min (40 atoms, 4 k-points) on 16 vCPUs (Intel Xeon), summing to 6.7 min.", "Together these used 6.2 vCPU-hours.", "These runs were for 4 cuts of its faces together."]}}